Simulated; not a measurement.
{"film": "amorphous SiOₓ with x = 1.5", "guest": "Be", "charge": "0", "method": "Plane-wave PAW DFT in our DFT code, at Γ, in fixed periodic cells with one added atom of the guest. Many starts were proposed by a learned potential, and r²SCAN found every structure here, with a cutoff of 330 eV, coarse grids and a held total spin. Energies are single points at those structures, with a free spin and the program's search for lower electronic states, in r²SCAN, r²SCAN+rVV10 and PBEsol at 570 eV, and in HSE06 and DD-PBE0 at 510 eV. (The cutoffs are smooth, and the program's warnings quote their upper ends, 10% higher.) Another method may prefer another site, spin or path than r²SCAN's. DD-PBE0 is PBE0 with 1/ε∞ of exact exchange, here 0.39. A full shell with a wide gap was tested for a magnetic state only in r²SCAN. There is no spin–orbit coupling, and no thermal or zero-point term. A cell's highest filled and lowest empty Kohn–Sham levels are given where they lie at the guest, shifted for its images, which can put them outside the gap.", "cells": "The film is modelled by 5 periodic cells, with no surface, which were chosen from 12 for a low energy and a wide gap. Each was built from chosen groups, with no dangling bond, by Wooten, Winer and Weaire's bond switching on our own rough springs, at a chosen 2.2 g/cm³, so its chemistry is assumed, and a deposited film has more defects. The learned potential PET-MAD-S 1.6 then relaxed each, with or without a brief anneal, and kept whichever of 60 or more local disturbances lowered it, and r²SCAN+rVV10 relaxed it to zero stress. This record uses 2 of them.", "check_against_measurements": "This film and charge haven't been checked. In the method's main check, which it missed, singly charged ions' barriers in SiO₂ and As₂Se₃ were about a quarter too low. Six looser comparisons were from 56% too low to 31% too high, and four disputed or doubtful measurements were missed by factors of 2 to 9.", "known_errors": "Cells' barriers scatter by a median 21% of their mean. A missed chain leaves a barrier too high, and a missed site too low. Searched twice as hard from another seed, 11 barriers under 2.8 eV moved by a mean of 7% (37% at worst). Higher ones are usually too high: 11 moved by a mean of 12% (39% at worst), mostly downwards. The RPA, at r²SCAN's structures, differed from 113 full shells' barriers by a mean of 4%, and VASP's r²SCAN from 14 barriers by 1%. In cells four times as large, 9 barriers at charge +1 moved by a mean of 1.4%, and 3 other saddles weren't found again. Real films have rarer and deeper traps, and other defects, than a few small cells do.", "film_alone": {"atoms_in_a_cell": {"Si": 44, "O": 66}, "density_g_per_cm3": 2.22, "r²SCAN_permittivity_at_Γ_as_a_median_of_three_cells": {"static": 4.45, "optical": 2.58}, "gap_at_Γ_eV": {"r²SCAN": 3.25, "r²SCAN+rVV10": 3.2, "PBEsol": 2.83, "HSE06": 4.02, "DD-PBE0": 5.84}}, "definitions": "A cell's barrier is the highest top on the lowest chain of hops found that takes the guest from its lowest site to a site at least 10 Å away, and counts from the lowest site. The search, in r²SCAN, pulled the guest from the low sites in many directions, ran elastic bands between some of them, converged the saddles that mattered, and relaxed to both sides of each. The other methods were run only at the first site and r²SCAN's one or two highest tops, so they can miss their own highest. It's that atom's own barrier, with no field and no other defect. The charge is the whole cell's, and the barrier has no correction for its images. The film's strain energy is that of its atoms as they stand, with the guest taken away, over the untouched film. Its lasting change compares the last site with the first, each emptied and relaxed. Two of the film's atoms count as bonded up to 0.33 Å over their covalent radii's sum, unless both are Si, Ge, B or P and they share two or more N, O or C neighbours. A bond is listed as broken or made only if their distance also changes by over 0.5 Å, and a metal's contacts with metals, Si or Ge aren't listed.", "this_charge's_mean_energy_over_the_stablest_at_mid-gap_eV": {"r²SCAN": 0.0, "HSE06": 0.0}, "mean_barrier_eV": {"r²SCAN": 3.19, "r²SCAN+rVV10": 3.14, "PBEsol": 2.9, "HSE06": 3.31, "DD-PBE0": 3.52}, "methods_spread_percent_of_r²SCAN's": 19, "methods_agree_on_the_cells'_order": false, "rates": {"about": "log₁₀ of the rate a second of such a move, from each method's mean barrier, with an assumed prefactor of 10¹³ a second, no field, and the film and the charge unchanged. An error of 0.2 eV is 1.5 powers of ten at 400 °C.", "100 °C": {"r²SCAN": -30.1, "r²SCAN+rVV10": -29.4, "PBEsol": -26.2, "HSE06": -31.7, "DD-PBE0": -34.5, "r²SCAN's_slowest_and_fastest_cells": [-31.6, -28.6]}, "400 °C": {"r²SCAN": -10.9, "r²SCAN+rVV10": -10.5, "PBEsol": -8.7, "HSE06": -11.8, "DD-PBE0": -13.4, "r²SCAN's_slowest_and_fastest_cells": [-11.8, -10.1]}}, "by_cell": {"cell 1": {"search": "10 paths that a learned potential proposed, 373 pulls (56 of them drawing together atoms of the film that had lost a bond) and 19 bands met 212 sites and 48 converged saddles, in 19,654 force calls, of which the last 7,566 gained little or nothing.", "barrier_eV": {"r²SCAN": 3.08, "r²SCAN+rVV10": 3.03, "PBEsol": 2.78, "HSE06": 3.26, "DD-PBE0": 3.57}, "r²SCAN": {"lowest_site": {"film's_bonds_changed": {"broken": {"Si–O": 2}, "made": {"Si–Si": 1}}, "neighbours_Å": "O 1.46, O 1.47, O 1.63", "cell's_moment_μB": 0, "film's_strain_energy_eV": 8.74, "atoms_within_3.6_Å_of_the_guest_xyz": "O -0.12 0.11 1.45; O -1.06 0.18 -0.99; O 1.32 -0.78 -0.56; Si 0.84 -1.76 -1.85; Si -1.34 -0.37 2.36; Si -1.89 1.43 -1.50; Si 2.73 -1.02 0.38; O -0.34 -2.66 -1.23; O -1.45 2.72 -0.64; O 0.31 -0.89 -3.04; O -2.84 -0.75 1.78"}, "highest_top": {"distance_from_the_lowest_site_Å": 5.1, "film's_bonds_changed_since_then": {"broken": {"Si–Si": 1, "Si–O": 1}, "made": {"Si–O": 2}}, "neighbours_Å": "O 1.42, O 1.65, O 1.87, O 2.14", "cell's_moment_μB": 0, "film's_strain_energy_eV": 8.6, "atoms_within_3.6_Å_of_the_guest_xyz": "O 0.34 -0.47 -1.30; O 0.42 1.22 1.03; O -1.75 0.44 0.51; O 0.88 -1.33 1.42; Si -0.92 0.75 1.96; Si 1.34 2.32 0.08; Si -0.56 -1.57 2.24; Si -0.13 -1.52 -2.39; O 2.38 1.47 -0.73; O -1.36 -2.46 1.09; O 0.24 3.03 -0.85; O -1.06 -2.64 -1.63; Si 1.79 -2.67 0.99; Si -0.83 -3.38 -0.19; Si -3.45 0.35 0.56"}, "hops": [{"top_eV": 2.84, "neighbours_at_the_top_Å": "O 1.47, O 1.51, O 1.61", "next_site_eV": 1.0, "neighbours_there_Å": "O 1.45, O 1.72, Si 2.19", "guest_moves_Å": 0.3, "film's_largest_move_Å": 1.7}, {"top_eV": 2.89, "neighbours_at_the_top_Å": "O 1.52, O 1.59, O 1.71, O 1.99, Si 2.33", "next_site_eV": 0.91, "neighbours_there_Å": "O 1.46, O 1.56, O 1.60", "guest_moves_Å": 3.3, "film's_largest_move_Å": 1.4, "lesser_sites_passed": 1}, {"top_eV": 3.08, "neighbours_at_the_top_Å": "O 1.42, O 1.65, O 1.87, O 2.14", "next_site_eV": 1.36, "neighbours_there_Å": "O 1.51, O 1.52, O 1.63", "guest_moves_Å": 3.7, "film's_largest_move_Å": 1.2, "lesser_sites_passed": 1}, {"top_eV": 3.03, "neighbours_at_the_top_Å": "O 1.50, O 1.63, O 1.64", "next_site_eV": 1.25, "neighbours_there_Å": "O 1.46, O 1.56, O 1.68", "guest_moves_Å": 1.3, "film's_largest_move_Å": 1.5}, {"top_eV": 2.46, "top_is": "the highest point of a pull or a band, as no saddle converged", "neighbours_at_the_top_Å": "O 1.43, O 1.65, O 1.70, Si 2.17", "next_site_eV": 1.2, "neighbours_there_Å": "O 1.48, O 1.68, O 1.76, O 1.78", "guest_moves_Å": 2.5, "film's_largest_move_Å": 0.7}, {"top_eV": 2.35, "neighbours_at_the_top_Å": "O 1.51, O 1.56, O 1.73", "next_site_eV": 1.2, "neighbours_there_Å": "O 1.40, Si 2.12", "guest_moves_Å": 2.9, "film's_largest_move_Å": 1.4, "lesser_sites_passed": 2}], "film's_bonds_changed_at_the_end": {"broken": {"Si–Si": 1, "Si–O": 1}, "made": {"Si–O": 2}}, "lasting_change_in_the_film_eV": 0.0}}, "cell 2": {"search": "8 paths that a learned potential proposed, 240 pulls (31 of them drawing together atoms of the film that had lost a bond) and 13 bands met 171 sites and 27 converged saddles, in 12,137 force calls, of which the last 7,276 gained little or nothing.", "barrier_eV": {"r²SCAN": 3.31, "r²SCAN+rVV10": 3.26, "PBEsol": 3.02, "HSE06": 3.37, "DD-PBE0": 3.48}, "r²SCAN": {"lowest_site": {"film's_bonds_changed": {"broken": {"Si–O": 1}}, "neighbours_Å": "O 1.45, O 1.69, Si 2.20", "cell's_moment_μB": 0, "film's_strain_energy_eV": 5.08, "atoms_within_3.6_Å_of_the_guest_xyz": "O 1.00 0.93 0.49; O 0.43 -1.03 -1.27; Si -2.01 -0.49 0.75; Si -0.68 -0.55 -2.54; Si 1.11 1.73 1.88; Si 1.72 -2.08 -0.90; O -0.22 0.98 -2.83; O 1.58 -2.59 0.61; Si -2.80 -0.53 -1.41; O -0.15 1.54 2.89; Si -1.43 -2.36 1.94; O 3.11 -1.30 -1.07"}, "highest_top": {"distance_from_the_lowest_site_Å": 4.1, "film's_bonds_changed_since_then": {"made": {"Si–O": 1}}, "neighbours_Å": "O 1.63, O 1.66", "cell's_moment_μB": 0.0, "guest's_Hirshfeld_moment_μB": 0.08, "film's_strain_energy_eV": 1.27, "atoms_within_3.6_Å_of_the_guest_xyz": "O -0.86 -1.32 0.44; O -0.92 0.96 1.00; Si -1.84 -0.35 1.40; Si 0.26 -2.66 0.63; Si -1.49 2.34 0.06; O 1.73 2.80 0.02; Si -1.54 1.89 -2.24; O 2.17 0.40 -2.61; O -3.31 -0.22 0.82; O -0.07 1.82 -2.92; O -1.76 -0.65 2.96; O 2.98 -1.61 -0.98; O -2.34 0.50 -2.62"}, "hops": [{"top_eV": 1.92, "neighbours_at_the_top_Å": "O 1.53, O 1.53, O 1.81, Si 2.52", "next_site_eV": 1.44, "neighbours_there_Å": "O 1.45, O 1.65, Si 2.49", "guest_moves_Å": 2.6, "film's_largest_move_Å": 1.4, "lesser_sites_passed": 1}, {"top_eV": 3.31, "neighbours_at_the_top_Å": "O 1.63, O 1.66", "next_site_eV": 0.88, "neighbours_there_Å": "O 1.44, O 1.61, Si 2.18", "guest_moves_Å": 3.3, "film's_largest_move_Å": 1.7, "lesser_sites_passed": 5}, {"top_eV": 2.95, "neighbours_at_the_top_Å": "O 1.49, O 1.53, O 1.73", "next_site_eV": 1.43, "neighbours_there_Å": "O 1.45, O 1.57, O 1.66", "guest_moves_Å": 2.7, "film's_largest_move_Å": 1.7}, {"top_eV": 2.07, "neighbours_at_the_top_Å": "O 1.44, O 1.61, Si 2.40", "next_site_eV": 1.4, "neighbours_there_Å": "O 1.46, O 1.65, Si 2.24", "guest_moves_Å": 0.8, "film's_largest_move_Å": 1.3}, {"top_eV": 2.9, "neighbours_at_the_top_Å": "O 1.40, Si 2.09, Si 2.38", "next_site_eV": 1.55, "neighbours_there_Å": "O 1.47, O 1.77, Si 2.20", "guest_moves_Å": 2.2, "film's_largest_move_Å": 2.1, "lesser_sites_passed": 1}, {"top_eV": 2.15, "neighbours_at_the_top_Å": "O 1.43, Si 2.15", "next_site_eV": 1.04, "neighbours_there_Å": "O 1.41, Si 2.12", "guest_moves_Å": 3.4, "film's_largest_move_Å": 2.1, "lesser_sites_passed": 4}], "film's_bonds_changed_at_the_end": {"broken": {"Si–O": 1}, "made": {"Si–O": 1}}, "lasting_change_in_the_film_eV": 0.0}}}, "doubts": ["Some of these results are doubtful; see the notes after them."], "notes_on_the_results": {"doubts": ["At the highest top in cell 1, in r²SCAN, r²SCAN+rVV10 and PBEsol, an electron lies in the film, away from the guest."]}, "run_times": ["further relaxations at one charge, in r²SCAN at the searches' cutoff, in our DFT code, 2 runs (111 atoms): 75 to 88 s each on one H100.", "a stretch of the search for hops, in r²SCAN at the searches' cutoff, in our DFT code, 4 runs (111 atoms): 455 to 1,316 s each on one H100.", "searches for saddles and their ends with a learned potential, and not DFT, 4 runs (111 atoms): 406 to 534 s each on one shared H100.", "saddles from proposed paths, in r²SCAN at the searches' cutoff, in our DFT code, 2 runs (111 atoms): 151 to 246 s each on one H100.", "bands that could complete a lower chain, in r²SCAN at the searches' cutoff, in our DFT code, 2 runs (111 atoms): 49 to 65 s each on one H100.", "single points in r²SCAN, with the search for lower states, in our DFT code, 6 runs (110 to 111 atoms): 280 to 1,256 s each on 8 vCPUs (AMD EPYC 9755).", "single points in r²SCAN, then r²SCAN+rVV10, then PBEsol, with the search for lower states, in our DFT code, 5 runs (111 atoms): 106 to 1,067 s each on 8 vCPUs (AMD EPYC 9755).", "single points in HSE06, then DD-PBE0, with the search for lower states, in our DFT code, 5 runs (111 atoms): 15 to 70 s each on one H100.", "relaxations of the film with the guest taken out, in r²SCAN at the searches' cutoff, in our DFT code, 2 runs (110 atoms): 256 to 379 s each on 4 vCPUs (AMD EPYC 9755)."]}